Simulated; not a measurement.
{"formula": "AgScW2O8", "space_group": "C2/c", "property": "lattice thermal conductivity", "of": {"temperature_K": 600}, "method": {"name": "the phonons' Boltzmann equation with three-phonon, four-phonon and isotope scattering, and wave-like tunnelling between branches, on forces from r²SCAN", "program": "The DFT code, phono3py 4.13 and FourPhonon 1.3, with our own scripts for the force constants", "known_error": "In our test of r²SCAN near 300 K on 7 crystals with such strongly damped phonons, it was typically a factor of 1.4 from the measured value, and mostly too low."}, "notes": ["The crystal is taken as perfectly ordered, and any mixing of its elements on one kind of site, as in a solid solution, would usually lower the conductivity, and greatly if their masses differ widely.", "The conductivity is a mean over directions, for the perfect lattice as it is at 0 K, whether or not that survives to this temperature.", "The force constants were fitted to the forces in 70 randomly displaced supercells, with Born charges found by perturbation theory with r²SCAN.", "The strongest bonds set the cubic forces' share, which says little of a loosely held atom.", "The carriers' medians are weighted by the heat that each mode carries, and that of the free path needn't be the product of the other two. These medians follow whichever modes still carry the heat, so more scattering can raise them.", "The carriers' speed along a direction is only its part that way, and the figures that name no direction are of the mean.", "Branches are counted from the lowest at each wavevector.", "The phonons' mesh has 270 wavevectors, and a listed mode's share of the heat is that of all its equivalent wavevectors together. The modes nearest Γ also stand for the longer waves that the mesh misses, so their shares, and those of the lowest frequencies, depend on the mesh. The four-phonon rates are sampled at random, so the lifetime and share of a mode that is scattered mostly that way can be far off.", "Tunnelling between branches is in the conductivity, and is left out of the shares of the heat and of the medians.", "Wavevectors q are in the reciprocal axes of the conventional cell.", "The values leave out spin–orbit coupling.", "The remaining notes are on the crystal's structure and ground state.", "r²SCAN puts Cu's and Ag's filled d levels too high, so such a compound's gap is typically 0.8 to 1.5 eV too narrow, and can close."], "caution": "Some of these results are doubtful; see the notes after them.", "structure": {"cell": {"a": 9.889, "b": 11.851, "c": 5.044, "beta": 90.28}, "sites": [["Ag", "4e", 0, 0.1498, 0.25], ["Sc", "4e", 0, 0.6675, 0.25], ["W", "8f", 0.246, 0.4111, 0.2594], ["O", "8f", 0.1197, 0.3279, 0.0941], ["O", "8f", 0.135, 0.1932, 0.638], ["O", "8f", 0.138, 0.4387, 0.5722], ["O", "8f", 0.1575, 0.0398, 0.0387]], "relaxed_in": "r²SCAN", "starting_structure": "a guess, made by putting other elements into another crystal's structure, and relaxing or resizing it with learned potentials"}, "values": {"conductivity_W_per_m_K": 2.1, "conductivity_by_axis_W_per_m_K": {"a": 2.0, "b": 1.4, "c": 2.9}, "principal_conductivities_W_per_m_K": [1.4, 2.0, 2.9], "isotopically_pure_conductivity_W_per_m_K": 2.1, "conductivity_in_100_nm_grains_W_per_m_K": 1.9, "conductivity_by_axis_within_one_100_nm_grain_W_per_m_K": {"a": 1.9, "b": 1.3, "c": 2.5}, "frequency_below_which_heat_is_carried_in_100_nm_grains_cm-1": {"50%": 62, "90%": 709}, "percent_of_heat_by_the_lowest_three_branches_in_100_nm_grains": 54, "lattice_thermal_diffusivity_mm2_per_s": 0.68, "isochoric_heat_capacity_MJ_per_m3_K": 3.09, "heat_carriers": {"median_free_path_nm": 8.5, "median_speed_km_per_s": 2.4, "median_lifetime_ps": 3.4, "percent_of_heat_capacity_that_carries_half_the_heat": 1.1}, "heat_carriers_along_the_best_direction": {"median_speed_km_per_s": 1.9, "median_lifetime_ps": 3.3, "percent_of_heat_capacity_that_carries_half_the_heat": 0.77}, "heat_carriers_along_the_worst_direction": {"median_speed_km_per_s": 1.8, "median_lifetime_ps": 4.4, "percent_of_heat_capacity_that_carries_half_the_heat": 0.28}, "frequency_below_which_heat_is_carried_cm-1": {"50%": 57, "90%": 649}, "percent_of_heat_by_frequency_cm-1": {"0 to 100": 73, "100 to 200": 6, "200 to 300": 6, "300 to 400": 3, "400 to 500": 1, "500 to 600": 1, "600 to 700": 2, "700 to 800": 4, "800 to 900": 5}, "percent_of_heat_by_branch": {"1": 20, "2": 23, "3": 17, "4": 4, "5": 2, "6": 3, "7 to 72": 32}, "modes_that_carry_the_most_heat": [{"branch": 3, "at": "q = (0, 0, 1/9)", "equivalent_wavevectors": 2, "frequency_cm-1": 41, "speed_km_per_s": 5.4, "lifetime_ps": 13, "percent_of_heat": 4.4}, {"branch": 2, "at": "q = (0, 0, 1/9)", "equivalent_wavevectors": 2, "frequency_cm-1": 21, "speed_km_per_s": 2.9, "lifetime_ps": 26, "percent_of_heat": 2.5}, {"branch": 3, "at": "q = (1/5, 0, 0)", "equivalent_wavevectors": 2, "frequency_cm-1": 32, "speed_km_per_s": 4.5, "lifetime_ps": 11, "percent_of_heat": 2.4}, {"branch": 2, "at": "q = (1/5, 1/3, 0)", "equivalent_wavevectors": 4, "frequency_cm-1": 30, "speed_km_per_s": 2.9, "lifetime_ps": 10, "percent_of_heat": 2.1}, {"branch": 3, "at": "q = (0, 1/3, 1/9)", "equivalent_wavevectors": 4, "frequency_cm-1": 59, "speed_km_per_s": 4.4, "lifetime_ps": 4.1, "percent_of_heat": 1.9}, {"branch": 3, "at": "q = (0, 1/3, 0)", "equivalent_wavevectors": 2, "frequency_cm-1": 43, "speed_km_per_s": 4.4, "lifetime_ps": 6.0, "percent_of_heat": 1.9}, {"branch": 1, "at": "q = (0, 0, 1/9)", "equivalent_wavevectors": 2, "frequency_cm-1": 19, "speed_km_per_s": 2.8, "lifetime_ps": 16, "percent_of_heat": 1.5}, {"branch": 2, "at": "q = (1/5, 0, 0)", "equivalent_wavevectors": 2, "frequency_cm-1": 19, "speed_km_per_s": 2.8, "lifetime_ps": 19, "percent_of_heat": 1.5}], "heat_capacity_weighted_anharmonic_linewidth_percent_of_frequency": 4.9, "cubic_forces_at_classical_thermal_displacements_percent_of_harmonic": 20, "four_phonon_percent_of_heat_carrying_phonons_scattering": 16, "tunnelling_percent_of_conductivity": 29}, "ground_state": {"method": "r²SCAN", "program": "dft", "energy_above_hull_meV_per_atom": 0, "magnetic_order": "none"}, "notes_on_the_results": {"notes": ["The direction of the lowest principal value lies along b.", "The conductivity would be 14% higher without four-phonon scattering, and unchanged in the relaxation-time approximation.", "Our own correction for the longest sound waves, which phono3py's mesh samples poorly, gives 9% of the conductivity.", "The grains' walls are taken to scatter every phonon. The conductivity in grains includes 0.62 W/(m K) of tunnelling, which was calculated again with the walls' scattering added to the modes' widths. The values by axis within one grain include tunnelling.", "Tunnelling isn't calculated again for the mean values without four-phonon scattering and with one isotope of each element, but is held at 0.62 W/(m K).", "By the fitted force constants, the lowest optical mode at Γ is 57 cm⁻¹, with 60% of its kinetic energy on Ag and 29% on W; and the lowest mode of the waves that double the cell, at q = (1/2, 1/2, 0), is 39 cm⁻¹, with 52% of its kinetic energy on W, 25% on Ag and 16% on O. Under 40 cm⁻¹ the fit can be off by tens of cm⁻¹, and can hide a weak instability. A mode can be low because its atoms are heavy, so these shares needn't show which atom is held most loosely.", "At 600 K its phonons are strongly damped. Heat then also shifts their frequencies, which is left out, and can change the value by a third or more.", "A separate calculation of its harmonic spectrum, by frozen waves, found no imaginary mode at its own wavevectors."]}, "run_times": {"this_property": ["Drawing of randomly displaced supercells: 2 s on 4 vCPUs (AMD EPYC).", "r²SCAN single point, 66 runs: from 8 s (120 atoms, 2 k-points) to 75 s (120 atoms, 2×2×2 k-mesh) on 16 vCPUs, summing to 23 min.", "r²SCAN single point, 8 runs: from 22 s (96 atoms, 2 k-points) to 31 s (72 atoms, 4 k-points) on 4 vCPUs, summing to 3.2 min.", "r²SCAN DFPT permittivity and Born charges with their ground state (24 atoms, 54 k-points, further k-points of its own for the field's response): 28 s on 16 vCPUs (AMD EPYC).", "phono3py and FourPhonon, phonon Boltzmann transport with three-phonon scattering and randomly sampled four-phonon processes, after a fit of force constants to given forces (24 atoms, 270 three-phonon q-points): 7.4 min on 16 vCPUs (AMD EPYC).", "Together these used 8.5 vCPU-hours."]}}